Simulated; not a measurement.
{"formula": "MnPtSn", "space_group": "F-43m", "property": "a structure, formation energy and energy above competing phases from up to four learned potentials", "method": {"name": "a look by learned potentials, starting from the crystal as relaxed in r²SCAN", "program": "UPET 0.3.1; MACE 0.3.16; ASE 3.30", "run_in": "the learned potential PET-OMATPES", "as_run": ["Learned potentials relaxed the crystal again, with its symmetry kept, so the structure and all values here come from their relaxations and not from DFT's. They give no moments and no gap. This is PET-OMATPES's structure."], "in_general": "Up to four learned potentials, and not DFT, relax the crystal, its elements and its likeliest competing phases: PET-MAD 1.6 and PET-OMATPES, which learned r²SCAN, and PET-OMat and MACE-MPA-0, which learned PBE. The first that suits it gives the values. None has dispersion or tells magnetic orders apart. For nine in ten dense, nonmagnetic crystals, volume was within 1% of r²SCAN's, and energy above competing phases within 25 meV per atom. ASE relaxes each structure, and our own scripts compare their energies. A gas is taken as a solid, with a fixed correction to r²SCAN's gas in the potentials that learned that functional.", "caveats": ["In our tests against r²SCAN, PET-OMATPES's formation energies were typically 0.05 eV too low for each Mn (with a scatter of 0.07)."]}, "notes": ["potential | learned from | space group | volume (Å³ per atom) | formation energy (eV per atom) | height above the lowest mixture (meV per atom)", "In our tests against r²SCAN, PET-OMATPES's formation energies were typically 0.05 eV too low for each Mn (with a scatter of 0.07).", "Fixed settings of the potentials' relaxations of a crystal and its competing phases, unless a run says otherwise: BFGS moves the atoms and the cell together, in steps of up to 0.15 Å, until the forces are under 0.003 eV/Å or ten energies in a row lie within 0.04 meV per atom. It stops after 300 steps, or fewer in a cell of over 20 atoms, and has then settled only if its energy moved by under 2 meV per atom in the last fifth of those steps."], "caution": "Some of these results are doubtful; see the notes after them.", "values": {"volume_in_a_learned_potential_at_its_own_relaxed_structure_in_Å³_per_atom": 19.96, "formation_energy_in_a_learned_potential_at_its_own_relaxed_structures_in_eV_per_atom": -0.607, "energy_above_competing_phases_in_a_learned_potential_at_its_own_relaxed_structures_in_meV_per_atom": -23}, "structure": {"cell": {"a": 6.206}, "sites": [["Mn", "4a", 0, 0, 0], ["Pt", "4c", 0.25, 0.25, 0.25], ["Sn", "4b", 0.5, 0.5, 0.5]], "relaxed_in": "r²SCAN", "starting_structure": "a measured one from the Crystallography Open Database"}, "notes_on_the_results": {"notes": ["Learned potentials relaxed the crystal again, with its symmetry kept, so the structure and all values here come from their relaxations and not from DFT's. They give no moments and no gap. This is PET-OMATPES's structure.", "Relaxed MnPtSn: space group F-43m, 3 atoms in the primitive cell, 19.96 Å³ per atom, 10.22 g/cm³", "{\"group\": \"F-43m\", \"cell\": {\"a\": 6.211}, \"sites\": [[\"Mn\", \"4a\", 0, 0, 0], [\"Pt\", \"4c\", 0.25, 0.25, 0.25], [\"Sn\", \"4b\", 0.5, 0.5, 0.5]]}", "Neighbours: Mn has 4 Pt at 2.69 Å and 6 Sn at 3.11 Å. Pt has 4 Mn at 2.69 Å and 4 Sn at 2.69 Å. Sn has 4 Pt at 2.69 Å and 6 Mn at 3.11 Å.", "PET-OMATPES | r²SCAN | F-43m | 19.96 | −0.607 | −23", "PET-OMat | PBE | F-43m | 19.96 | −0.332 | 56", "MACE-MPA-0 | PBE | F-43m | 20.47 | −0.351 | 43", "Each potential's energies are on its own scale. It relaxed the elements too, and the listed phases that were likeliest to compete: 11 compounds of other formulas. In PET-OMATPES the energy above these competing phases is −23 meV per atom, which is the height above the mixture.", "PET-MAD is left out, since it learned from calculations without spin. Given the above, the following numbers count as no result, and can be far off. PET-MAD gave a volume of 18.25 Å³ per atom, a formation energy of 0.229 eV per atom and a height of 633 meV per atom above the lowest mixture.", "In PET-OMATPES, the lowest mixture is 78% Mn₃Pt₂Sn₂ (from our own calculations, space group I-42d) and 22% PtSn (from the Materials Project, space group P6_3/mmc), by atoms. In PET-OMat, MACE-MPA-0 and PET-MAD, it is 67% PtSn (from the Materials Project, space group P6_3/mmc) and 33% elemental Mn (space group I-43m), by atoms.", "Relaxing the crystal took 0 steps in PET-OMATPES (from PET-OMat's result), 2 steps in PET-OMat and 3 steps in MACE-MPA-0."]}, "run_times": {"this_calculation": ["The learned potentials MACE-MPA-0, PET-MAD, PET-OMat and PET-OMATPES, relaxation in each, 17 runs: from 18 s (2 atoms) to 50 s (20 atoms) on 4 vCPUs, summing to 9.5 min."]}}